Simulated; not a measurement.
{"formula": "LiRhO2", "space_group": "Fd-3m", "property": "Seebeck coefficient against doping and temperature", "of": {"carriers": "electrons"}, "method": {"name": "Boltzmann equation at a constant relaxation time, on r²SCAN's bands with spin–orbit coupling", "program": "The DFT code and BoltzTraP2 26.3.1", "known_error": "In our only tests with gaps over 1 eV in r²SCAN, on three oxides and TiCoSb, whose gaps reach 2.2 eV, it fell short of all 14 measured coefficients, typically by a third."}, "notes": ["BoltzTraP2 interpolated the bands from 52 k-points that symmetry leaves distinct, and misses further points near the edges by about 1 meV.", "Each mass is that of one parabolic band with as many electrons and the same conductivity or Seebeck coefficient.", "While one sign of carrier conducts, the coefficient depends on how the relaxation time changes with energy, and not on its length. The second set of values has scattering in proportion to the density of states, which in doped crystals missed measurements by more, nearly always falling short, and sometimes had the wrong sign.", "Doping only moves the Fermi level in the static crystal's bands, which is crude at 10²¹ per cm³. Phonon drag and polarons are left out, and whether the crystal can be so doped or so heated isn't calculated.", "The remaining notes are on the crystal's structure and ground state.", "A real form can lie above another if it is made at high pressure or temperature. DFT can also misrank two forms, as r²SCAN puts rutile above anatase, and hcp Co above bcc.", "In our tests on compounds of Rh, Ir, Pd, Pt or Au with oxygen or a halogen, the gap in r²SCAN was typically 30 to 50% narrower than HSE06's, which may itself be too wide."], "caution": "Some of these results are doubtful; see the notes after them.", "structure": {"origin_choice": 2, "cell": {"a": 8.479}, "sites": [["Li", "16c", 0, 0, 0], ["Rh", "16d", 0.5, 0.5, 0.5], ["O", "32e", 0.2571, 0.2571, 0.2571]], "relaxed_in": "r²SCAN", "starting_structure": "a calculated one from the Materials Project"}, "values": {"net_doping_per_cm3": [1e+18, 1e+19, 1e+20, 1e+21], "seebeck_coefficient_microvolt_per_K": {"300 K": [-658, -460, -266, -102], "600 K": [-749, -551, -354, -168], "900 K": [-797, -599, -401, -208]}, "seebeck_coefficient_with_scattering_by_density_of_states_microvolt_per_K": {"300 K": [-604, -406, -215, -61], "600 K": [-691, -493, -297, -115], "900 K": [-741, -543, -346, -155]}, "conductivity_over_relaxation_time_1e18_per_ohm_m_s": {"300 K": [0.024, 0.24, 2.4, 22], "600 K": [0.022, 0.22, 2.1, 20], "900 K": [0.018, 0.18, 1.8, 17]}, "fermi_level_above_the_conduction_band_bottom_eV": {"300 K": [-0.13, -0.07, -0.01, 0.09], "600 K": [-0.33, -0.21, -0.08, 0.06], "900 K": [-0.54, -0.36, -0.19, 0.01]}, "conductivity_mass_in_electron_masses": {"300 K": [1.2, 1.2, 1.2, 1.3], "600 K": [1.3, 1.3, 1.3, 1.4], "900 K": [1.5, 1.5, 1.6, 1.7]}, "seebeck_mass_in_electron_masses": {"300 K": [3.6, 3.6, 3.6, 3.7], "600 K": [3.6, 3.6, 3.6, 3.6], "900 K": [3.5, 3.5, 3.5, 3.4]}, "highest_power_factor_over_relaxation_time_1e10_W_per_m_K2_s": {"300 K": 24, "600 K": 57, "900 K": 74}, "doping_at_that_power_factor_per_cm3": {"300 K": 6e+20, "600 K": 1e+21, "900 K": 1e+21}, "seebeck_coefficient_at_that_power_factor_microvolt_per_K": {"300 K": -134, "600 K": -168, "900 K": -208}, "gap_of_these_bands_eV": 1.86}, "ground_state": {"method": "r²SCAN", "program": "dft", "energy_above_hull_meV_per_atom": 8, "magnetic_order": "none"}, "notes_on_the_results": {"notes": ["The bands have a gap of 1.86 eV, against a gap of 1.85 eV without spin–orbit coupling.", "Within 0.3 eV of their bottom, the conduction bands have minima at X (3 valleys, shared by 2 bands). Valleys with a barrier of under 15 meV between them count as one.", "The highest power factor is sought among the dopings of 10¹⁷ to 10²¹ per cm³ that give the coefficient the carriers' own sign, and leave the Fermi level within 0.5 eV of the gap. At 600 and 900 K it is still rising at one of those limits.", "The remaining notes are on the crystal's structure and ground state.", "The crystal lies 8 meV per atom above another structure of this formula, a measured one (COD 1008161) in space group R-3m."]}, "run_times": {"this_property": ["r²SCAN+SOC single point with band energies, 2 runs (16 atoms, 4×4×4 k-mesh): 10 s (bands at 44 k-points) and 16 s (bands at 20 k-points) on 16 vCPUs (Intel Xeon).", "r²SCAN+SOC single point with band energies (16 atoms, 4×4×4 k-mesh, bands at 8 k-points): 14 s on 4 vCPUs (Intel Xeon).", "BoltzTraP2, band interpolation and Boltzmann transport (16 atoms, 18 bands, 52 irreducible k-points): 9 s on 4 vCPUs (Intel Xeon).", "BoltzTraP2, band interpolation and search for valleys (16 atoms, 18 bands, 52 irreducible k-points): 3 s on 4 vCPUs (Intel Xeon).", "Together these used 8.7 vCPU-minutes."]}}